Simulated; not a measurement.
{"formula": "CaY2Ag", "space_group": "P4mm", "property": "electric field gradients and quadrupole couplings", "method": {"name": "r²SCAN", "program": "dft", "known_error": "In our tests on 74 crystals, none a known magnet or with a U, 83 quadrupole couplings lay typically 10% from the measured ones, but small ones can be far off, and in four salts with nearly degenerate d orbitals Fe's Mössbauer splittings were mostly 1.6 to 3 times too large."}, "notes": ["The gradients are for atoms at rest. Vzz is the tensor's principal value of largest size. A coupling is the size of eQVzz/h, for the isotope's tabulated quadrupole moment Q (Stone, IAEA, INDC(NDS)-0833, 2021). A site's number counts its element's sites in the structure's order.", "The gradients are those of the magnetic state, whose order, uneven filling of the orbitals or slight distortion can give a site a gradient or an asymmetry that the structure's symmetry forbids. Where it makes a site's atoms differ, the largest is given. An NQR line leaves out the hyperfine field of that order, which would split it.", "The remaining notes are on the crystal's structure and ground state.", "r²SCAN can give a metal moments that are too large, or that the real one lacks, and can choose the wrong order."], "caution": "Some of these results are doubtful; see the notes after them.", "values": {"sites": {"Ca": {"Vzz_1e21_V_per_m2": -1.41, "asymmetry": 0.0, "Vzz_axis": "along c (towards a neighbouring Y)", "isotope": "43Ca", "quadrupole_coupling_size_MHz": 1.39, "highest_NQR_line_MHz": 0.298}, "Y1": {"Vzz_1e21_V_per_m2": 2.27, "asymmetry": 0.0}, "Y2": {"Vzz_1e21_V_per_m2": 0.08, "asymmetry": 0.0}, "Ag": {"Vzz_1e21_V_per_m2": -1.71, "asymmetry": 0.0}}}, "structure": {"cell": {"a": 3.656, "c": 9.084}, "sites": [["Ca", "1a", 0, 0, 0], ["Y", "1a", 0, 0, 0.4002], ["Y", "1b", 0.5, 0.5, 0.6704], ["Ag", "1b", 0.5, 0.5, 0.2164]], "relaxed_in": "r²SCAN", "starting_structure": "a calculated one from the Alexandria database"}, "ground_state": {"method": "r²SCAN", "program": "dft", "energy_above_hull_meV_per_atom": 56, "magnetic_order": "ferromagnetic"}, "notes_on_the_results": {"notes": ["At Y1, Y2 and Ag, a coarser mesh of k-points may change the gradient by up to a quarter, or by 0.04 × 10²¹ V/m² where it is small."]}, "run_times": {"this_property": ["r²SCAN single point with electric field gradients, 2 runs (4 atoms, spin-polarised): 74 s (3,388 k-points) and 1.8 min (8,192 k-points) on 16 vCPUs (AMD EPYC)."]}}